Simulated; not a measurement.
{"formula": "SrZr4N6", "space_group": "Cmcm", "property": "band gap under pressure", "method": {"name": "r²SCAN, from cells of slightly less and more volume with the shape and atoms relaxed, at 0 K", "program": "dft", "known_error": "In our tests of r²SCAN on nine mostly stiff crystals without moments, the gap's dE/d ln V was on average 1.0 eV from the measured one and its dE/dP 7 meV per GPa, though a soft crystal's error per GPa can be many times that."}, "values": {"gap_slope_with_pressure_meV_per_GPa": -13.7, "gap_slope_with_log_volume_eV": 2.51, "least_direct_gap_slope_with_log_volume_eV": 2.51, "hydrostatic_bulk_modulus_GPa": 184}, "structure": {"cell": {"a": 3.245, "b": 10.804, "c": 16.854}, "sites": [["Sr", "4c", 0, 0.1529, 0.25], ["Zr", "8f", 0, 0.1016, 0.6388], ["Zr", "8f", 0, 0.3683, 0.5473], ["N", "4a", 0, 0, 0], ["N", "4c", 0, 0.8281, 0.25], ["N", "8f", 0, 0.2645, 0.0793], ["N", "8f", 0, 0.4739, 0.6499]], "relaxed_in": "r²SCAN", "starting_structure": "a calculated one from the Alexandria database"}, "ground_state": {"method": "r²SCAN", "program": "dft", "energy_above_hull_meV_per_atom": 0, "band_gap_eV": 0.92, "magnetic_order": "none"}, "notes_on_the_results": {"notes": ["With 2% less and more volume (steps of 0.02 in ln V), and the shape and atoms relaxed, the pressure changes by +3.83 and −3.52 GPa, which is a bulk modulus of 184 GPa. Each 1% of volume changes a by 0.28%, b by 0.27% and c by 0.45%.", "The r²SCAN gap changes by −49 meV when squeezed and by +51 meV when stretched, so dE/d ln V is 2.51 eV and dE/dP is −13.7 meV per GPa.", "The gap stays direct, so the least direct gap has nearly the same slope.", "The remaining notes are on the crystal's structure and ground state.", "At its size, the gap in r²SCAN is typically 20 to 40% too narrow, by our tests, and can be under half the real one."]}, "run_times": {"this_property": ["r²SCAN relaxation in a fixed cell, 6 runs (22 atoms, 160 k-points): from 13 s (1 step) to 29 s (5 steps) on 16 vCPUs (AMD EPYC), summing to 2.0 min.", "r²SCAN single point with band energies, 3 runs (22 atoms, 80 k-points, bands at 28 k-points): 8 to 10 s each on 16 vCPUs (AMD EPYC), summing to 27 s.", "Together these used 39 vCPU-minutes."]}}